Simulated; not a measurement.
{"formula": "Sr4Ir2Zn3", "space_group": "C2/m", "property": "plasma frequency and Fermi velocity", "method": {"name": "r²SCAN", "program": "The DFT code and BoltzTraP2 26.3.1", "known_error": "In our tests on 28 metals, its plasma frequencies missed the measured ones by 13% in the median and were mostly too high, most of all in the magnets Fe and FeSn, at 1.7 and 2.6 times the measured."}, "notes": ["BoltzTraP2 interpolated the bands from 1897 irreducible k-points. The sums over the Fermi surface are at 300 K, without spin–orbit coupling. The plasma frequency is Drude's, unscreened. All electrons are taken to have one mean free path λ, which isn't calculated. Correlations that make electrons heavier are left out."], "values": {"plasma_frequency_eV": 2.67, "rms_fermi_velocity_1e5_m_per_s": 3.77, "resistivity_times_mean_free_path_1e-16_ohm_m2": 28.0, "lowest_plasma_frequency_eV": 2.22, "highest_plasma_frequency_eV": 3.0, "resistivity_times_mean_free_path_along_best_axis_1e-16_ohm_m2": 23.6, "resistivity_times_mean_free_path_along_worst_axis_1e-16_ohm_m2": 39.5}, "structure": {"cell": {"a": 16.437, "b": 4.127, "c": 7.544, "beta": 109.28}, "sites": [["Sr", "4i", 0.2313, 0, 0.1857], ["Sr", "4i", 0.4279, 0, 0.6337], ["Ir", "4i", 0.4096, 0, 0.0479], ["Zn", "2a", 0, 0, 0], ["Zn", "4i", 0.097, 0, 0.7654]], "relaxed_in": "r²SCAN", "starting_structure": "a calculated one from the Alexandria database"}, "ground_state": {"method": "r²SCAN", "program": "dft", "energy_above_hull_meV_per_atom": 54, "magnetic_order": "none"}, "notes_on_the_results": {"notes": ["The plasma frequency is 3.00 eV along b, 2.72 along c and 2.22 normal to the bc plane, with a root mean square of 2.67. On their own k-mesh, these sums have 0.51 states per eV and atom at the Fermi level.", "The resistivity times λ is 23.6 × 10⁻¹⁶ Ω m² along b, 25.3 at 8° from c and 39.5 at 8° from the normal to the bc plane, with a harmonic mean of 28.0."]}, "run_times": {"this_property": ["r²SCAN single point with band energies, 7 runs (9 atoms, 200 k-points): from 13 s (bands at 320 k-points) to 37 s (bands at 1,897 k-points) on 16 vCPUs (AMD EPYC), summing to 2.3 min.", "BoltzTraP2, band interpolation and Boltzmann transport, 4 runs (9 atoms): from 4 s (5 bands, 112 irreducible k-points) to 19 s (6 bands, 1,897 irreducible k-points) on 4 vCPUs (AMD EPYC), summing to 32 s.", "Together these used 39 vCPU-minutes."]}}